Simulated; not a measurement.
{"formula": "ThRe4P2", "space_group": "Cmmm", "property": "plasma frequency and Fermi velocity", "method": {"name": "r²SCAN", "program": "The DFT code and BoltzTraP2 26.3.1", "known_error": "In our tests on 28 metals, its plasma frequencies missed the measured ones by 13% in the median and were mostly too high, most of all in the magnets Fe and FeSn, at 1.7 and 2.6 times the measured."}, "notes": ["BoltzTraP2 interpolated the bands from 302 irreducible k-points. The sums over the Fermi surface are at 300 K, without spin–orbit coupling. The plasma frequency is Drude's, unscreened. All electrons are taken to have one mean free path λ, which isn't calculated. Correlations that make electrons heavier are left out."], "structure": {"cell": {"a": 4.087, "b": 13.697, "c": 4.065}, "sites": [["Th", "2a", 0, 0, 0], ["Re", "4i", 0, 0.3075, 0], ["Re", "4j", 0, 0.1829, 0.5], ["P", "4j", 0, 0.4095, 0.5]], "relaxed_in": "r²SCAN", "starting_structure": "a calculated one from the Alexandria database"}, "values": {"plasma_frequency_eV": 2.86, "rms_fermi_velocity_1e5_m_per_s": 4.32, "resistivity_times_mean_free_path_1e-16_ohm_m2": 27.5, "lowest_plasma_frequency_eV": 1.79, "highest_plasma_frequency_eV": 3.31, "resistivity_times_mean_free_path_along_best_axis_1e-16_ohm_m2": 19.5, "resistivity_times_mean_free_path_along_worst_axis_1e-16_ohm_m2": 65.6}, "ground_state": {"method": "r²SCAN", "program": "dft", "energy_above_hull_meV_per_atom": 0, "magnetic_order": "none"}, "notes_on_the_results": {"notes": ["The plasma frequency is 3.31 eV along c, 3.22 along a and 1.79 along b, with a root mean square of 2.86. On their own k-mesh, these sums have 0.27 states per eV and atom at the Fermi level.", "The resistivity times λ is 19.5 × 10⁻¹⁶ Ω m² along a, 23.4 along c and 65.6 along b, with a harmonic mean of 27.5."]}, "run_times": {"this_property": ["r²SCAN single point with band energies (7 atoms, 400 k-points, bands at 132 k-points): 26 s on 4 vCPUs (Intel Xeon).", "r²SCAN single point with band energies, 2 runs (7 atoms, 400 k-points): 10 s (bands at 302 k-points) and 16 s (bands at 320 k-points) on 16 vCPUs (Intel Xeon).", "BoltzTraP2, band interpolation and Boltzmann transport, 2 runs (7 atoms, 4 bands): 3 s (132 irreducible k-points) and 4 s (302 irreducible k-points) on 4 vCPUs (Intel Xeon).", "Together these used 9.1 vCPU-minutes."]}}